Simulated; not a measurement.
{"formula": "Ni15Al4As", "space_group": "P4/mmm", "property": "magnetic moments under pressure", "method": {"name": "r²SCAN, from cells of slightly less and more volume with the shape and atoms relaxed, at 0 K", "program": "dft", "known_error": "In our tests of r²SCAN on three strongly magnetic metals, the net moment's fall with pressure was within 12% of the measured one in two of them, but three times too small in YFe₂, and in 29 crystals whose d ln m/d ln V was 1 or more, another meta-GGA found no magnetic order in half, and typically differed by a factor of two in the rest."}, "caution": "The crystal's structure or ground state is in some doubt; see the notes after the results.", "structure": {"cell": {"a": 3.523, "c": 17.714}, "sites": [["Ni", "1a", 0, 0, 0], ["Ni", "2e", 0, 0.5, 0.5], ["Ni", "2g", 0, 0, 0.2001], ["Ni", "2g", 0, 0, 0.4002], ["Ni", "4i", 0, 0.5, 0.1008], ["Ni", "4i", 0, 0.5, 0.3008], ["Al", "2h", 0.5, 0.5, 0.2023], ["Al", "2h", 0.5, 0.5, 0.4005], ["As", "1c", 0.5, 0.5, 0]], "relaxed_in": "r²SCAN", "starting_structure": "a calculated one from the Alexandria database"}, "values": {"log_moment_slope_with_log_volume": 1.48, "hydrostatic_bulk_modulus_GPa": 203}, "ground_state": {"method": "r²SCAN", "program": "dft", "energy_above_hull_meV_per_atom": 11, "magnetic_order": "antiferromagnetic", "kind_of_order_is_decided_in_this_method": false}, "notes_on_the_results": {"notes": ["With 2% less and more volume (steps of 0.02 in ln V), and the shape and atoms relaxed, in the same magnetic order, the pressure changes by +4.25 and −3.86 GPa, which is a bulk modulus of 203 GPa. Each 1% of volume changes a by 0.33% and c by 0.34%.", "The integral of the spin density's size, which is 0.29 μB per atom, changes by −2.90% when squeezed and by +3.03% when stretched, so d ln m/d ln V is 1.48.", "The remaining notes are on the crystal's structure and ground state.", "The magnetic order is undecided, since the lowest states are too close to rank with confidence. DFT often gives a metal weak moments that the real one lacks, so this one's may not be real."]}, "run_times": {"this_property": ["r²SCAN relaxation in a fixed cell, 7 runs (40 atoms, 196 k-points, spin-polarised): from 1.8 min (1 step) to 4.4 min (3 steps) on 16 vCPUs, summing to 21 min."]}}